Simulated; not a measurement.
{"formula": "Ba2Ir2As2N", "space_group": "P-1", "property": "electric field gradients and quadrupole couplings", "method": {"name": "r²SCAN", "program": "dft", "known_error": "These runs use's own PAW data, which differ from the ground state's."}, "notes": ["The gradients are for atoms at rest. Vzz is the tensor's principal value of largest size. A coupling is the size of eQVzz/h, for the isotope's tabulated quadrupole moment Q (Stone, IAEA, INDC(NDS)-0833, 2021).", "Spin–orbit coupling is left out, which can move the gradients at and beside Ir. In our tests it moved some heavy elements' by next to nothing, and Bi's in Bi₂Se₃ by over half."], "caution": "Some of these results are doubtful; see the notes after them.", "values": {"sites": {"Ba": {"Vzz_1e21_V_per_m2": 6.32, "asymmetry": 0.65, "isotope": "137Ba", "quadrupole_coupling_size_MHz": 36.1, "highest_NQR_line_MHz": 19.3}, "Ir": {"Vzz_1e21_V_per_m2": -4.54, "asymmetry": 0.41, "Vzz_axis": "at 19° to its shortest bond (to N)", "isotope": "191Ir", "quadrupole_coupling_size_MHz": 89.6, "highest_NQR_line_MHz": 46.0}, "As": {"Vzz_1e21_V_per_m2": -6.3, "asymmetry": 0.53, "isotope": "75As", "quadrupole_coupling_size_MHz": 47.4, "highest_NQR_line_MHz": 24.8}, "N": {"Vzz_1e21_V_per_m2": 1.24, "asymmetry": 1.0, "isotope": "14N", "quadrupole_coupling_size_MHz": 0.611, "highest_NQR_line_MHz": 0.61}}}, "structure": {"cell": {"a": 4.2, "b": 6.381, "c": 6.664, "alpha": 101.56, "beta": 107.45, "gamma": 104.16}, "sites": [["Ba", "2i", 0.2598, 0.8079, 0.677], ["Ir", "2i", 0.0463, 0.2744, 0.9327], ["As", "2i", 0.4756, 0.6236, 0.2287], ["N", "1a", 0, 0, 0]], "relaxed_in": "r²SCAN", "starting_structure": "a calculated one from the Alexandria database"}, "ground_state": {"method": "r²SCAN", "program": "dft", "energy_above_hull_meV_per_atom": 74, "magnetic_order": "none"}, "notes_on_the_results": {"notes": ["By Löwdin's projections in the DFT code, Ir's d orbitals hold 7.85 electrons, and dxy + dx²−y² − (dxz + dyz)/2 − dz² is +0.42, with z along the axis of Vzz. These counts move charge from anions to cations, so they compare only between sites with like neighbours, and to about 0.03 electron. A positive imbalance makes Vzz more positive, but uneven p orbitals, which aren't counted, often outweigh it.", "The gradient at Ir is less sure than the known error says.", "At Ba, As and N, a coarser mesh of k-points may change the gradient by up to a quarter, or by 0.04 × 10²¹ V/m² where it is small.", "Where the asymmetry is near 1, Vzz's sign and axis say little."]}, "run_times": {"this_property": ["r²SCAN single point with electric field gradients (7 atoms, 2,880 k-points): 1.9 min on 16 vCPUs (Intel Xeon).", "r²SCAN single point with electric field gradients on a coarser k-mesh as a check (7 atoms, 1,350 k-points): 48 s on 16 vCPUs (Intel Xeon).", "r²SCAN single point (7 atoms, 640 k-points): 40 s on 16 vCPUs (AMD EPYC).", "Together these used 53 vCPU-minutes."]}}